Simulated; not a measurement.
{"formula": "BaSn2VF8", "space_group": "P-1", "property": "band gap", "method": {"name": "HSE06, without phonons or spin–orbit coupling, but for the values that name the coupling", "program": "dft", "known_error": "In our tests on 44 magnetic insulators of 3d metals, HSE06 missed the measured gap, mostly an edge of absorption, by 0.7 eV on average, and was usually too wide."}, "notes": ["The least direct gap is taken within one spin.", "HSE06 can hold up moments and open a false gap in a compound that is really a metal, as many with one d electron or a mixed valence are.", "That is with the moments along c, and is only an estimate, since a magnet's band edges may be other states in the two methods.", "Coordinates of k are in the reciprocal axes of the conventional cell.", "The remaining notes are on the crystal's structure and ground state.", "r²SCAN+U can choose the wrong magnetic order, or give one to a crystal that really has none."], "caution": "The crystal's structure or ground state is in some doubt; see the notes after the results.", "structure": {"cell": {"a": 4.917, "b": 5.53, "c": 7.271, "alpha": 85.18, "beta": 91.17, "gamma": 84.99}, "sites": [["Ba", "1a", 0, 0, 0], ["Sn", "2i", 0.4878, 0.454, 0.7175], ["V", "1b", 0, 0, 0.5], ["F", "2i", 0.1307, 0.7343, 0.7212], ["F", "2i", 0.1537, 0.2547, 0.6653], ["F", "2i", 0.3159, 0.9301, 0.3205], ["F", "2i", 0.4365, 0.2759, 0.9789]], "relaxed_in": "r²SCAN+U (U = 1 eV on V)", "starting_structure": "a calculated one from the Alexandria database"}, "values": {"band_gap_eV": 1.99, "gap_type": "between opposite spins", "valence_top_at": "zone-boundary point k = (0.5, 0, 0)", "conduction_bottom_at": "Γ", "least_direct_gap_eV": 2.06, "least_direct_gap_at": "Γ", "band_gap_with_spin_orbit_eV": 1.98, "sizes_of_the_largest_moments_within_atomic_spheres_μB": {"V": 2.28}}, "ground_state": {"method": "r²SCAN+U", "program": "dft", "energy_above_hull_meV_per_atom": 88, "band_gap_eV": 1.19, "band_gap_with_spin_orbit_eV": 1.17, "magnetic_order": "ferromagnetic", "kind_of_order_is_decided_in_this_method": false}, "notes_on_the_results": {"notes": ["The valence top is in the majority spin, and the conduction bottom in the other.", "The gap with spin–orbit coupling is HSE06's, less the 0.01 eV that the coupling takes from the gap in r²SCAN+U on this structure.", "The remaining notes are on the crystal's structure and ground state.", "The magnetic order is undecided, since the lowest states are too close to rank with confidence."]}, "run_times": {"this_property": ["HSE06 single point with band energies (12 atoms, 40 k-points, bands at 5 k-points, spin-polarised): 39 s on 16 vCPUs (AMD EPYC)."]}}